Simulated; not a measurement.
{"formula": "Sn3N4", "space_group": "Fd-3m", "property": "point defect", "of": {"defect": "N vacancy"}, "method": {"name": "DD-RSH-CAM supercell at one k-point, with the atoms held where r²SCAN left them after a search in PBEsol, and corrected for its size", "program": "VASP 6.6.1, with our DFT code for the band gap and the permittivities, and pydefect 0.10.1 for the correction", "known_error": "Seven anion vacancies' levels were 0.2 eV from measured ones on average."}, "notes": ["Charges from +3 to −1 were calculated, in a supercell of 84 atoms whose images lie 11.1 Å apart. There, at one mean-value k-point, away from Γ, VASP relaxed ten defect structures with PBEsol, and then, with r²SCAN, the best at each charge that the defect held. A relaxation stops, often at its first step in the second functional, once it is predicted to gain under 4 meV more in the first or 8 meV in the second, and that gain is counted. One that runs out of steps may have up to 50 meV left. The size correction (after Kumagai and Oba) uses a static permittivity of 15.4.", "VASP then ran DD-RSH-CAM on four of the defect's structures and on the perfect cell, with the atoms held. Those are the states that were stable in r²SCAN or might become so, and the hybrid hasn't tested any other charge. The valence-band top is the perfect cell's highest level, moved by r²SCAN's step from its k-point to the true top, and the gap of 1.7 eV is DD-RSH-CAM's by our DFT code. These values leave out spin–orbit coupling, which hardly changes the ground state's gap. DD-RSH-CAM's share of exact exchange falls from 100% at short range to 14% at long range, which is the inverse of the crystal's electronic permittivity, and is half way between at 0.3 Å."], "caution": "Some of these results are doubtful; see the notes after them.", "structure": {"origin_choice": 2, "cell": {"a": 9.037}, "sites": [["Sn", "8a", 0.125, 0.125, 0.125], ["Sn", "16d", 0.5, 0.5, 0.5], ["N", "32e", 0.259, 0.259, 0.259]], "relaxed_in": "r²SCAN", "starting_structure": "a calculated one from the Materials Project"}, "values": {"host_band_gap_eV": 1.66, "stable_charges": [3, 2, 1, 0], "transition_levels": [{"charges": "+3/+2", "above_valence_band_eV": 0.8, "below_conduction_band_eV": 0.86}, {"charges": "+2/+1", "above_valence_band_eV": 0.86, "below_conduction_band_eV": 0.8}, {"charges": "+1/0", "above_valence_band_eV": 1.66, "below_conduction_band_eV": 0.0, "kind": "shallow donor"}]}, "ground_state": {"method": "r²SCAN", "program": "our DFT code", "energy_above_hull_meV_per_atom": 89, "magnetic_order": "none"}, "notes_on_the_results": {"notes": ["As the Fermi level rises through the gap, the defect's charge goes from +3 to +2, then +1, then 0. (+3/+2) lies 0.80 eV above the valence-band top and 0.86 eV below the conduction-band bottom. (+2/+1) lies 0.86 eV above the valence-band top and 0.80 eV below the conduction-band bottom. (+1/0) is shallow: no deeper state of its electron was found, and a hydrogen-like model with a calculated band mass of 0.13 free-electron masses binds it by under 0.01 eV. No negative state was found to be stable in the gap.", "Counting from the valence-band top, the study from r²SCAN's energies, in HSE06's gap of 1.6 eV, has (+3/+2) at 0.58 eV; (+2/+1) at 0.75 eV; (+1/0) shallow, under 0.01 eV from the conduction-band bottom by a hydrogen-like model. That puts (+3/+2) 1.05 eV and (+2/+1) 0.89 eV below HSE06's conduction-band bottom.", "At a charge of +3, its 4 nearest Sn (at first 2.10 to 2.18 Å away) move by 0.2 to 0.5 Å outwards. At a charge of +2, with one unpaired electron and 31% of the atoms' spin on one Sn, its 4 nearest Sn (at first 2.10 to 2.18 Å away) move about 0.15 Å outwards. At a charge of +1, its 4 nearest Sn (at first 2.10 to 2.18 Å away) move by up to 0.1 Å outwards and 0.2 Å inwards.", "No search was made for a distortion that traps its electron on the host's atoms, and one so light is taken to stay free.", "A shallow level's depth isn't the hybrid's own, since the model takes its mass and permittivity from the study in r²SCAN. The charge +2 is stable by only 0.03 eV, which is within this method's error, so it may not be stable at all.", "The remaining notes are on the crystal's structure and ground state.", "At its size, the gap in r²SCAN is typically 20 to 40% too narrow, by our tests, and can be under half the real one."]}, "run_times": {"this_property": ["Our DFT code, r²SCAN DFPT permittivity and Born charges with their ground state (14 atoms, 5×5×5 k-mesh, 7×7×7 k-mesh for the density and further k-points of its own for the field's response): 28 s on 4 vCPUs (AMD EPYC 9R05).", "Our DFT code, RPA@r²SCAN dielectric matrix at one q-point with its ground state (14 atoms, 4 k-points, 770 empty bands, 150 eV screening cutoff): 9 s on 16 vCPUs (Intel Xeon).", "Our DFT code, DD-RSH-CAM single point (14 atoms, 5×5×5 k-mesh): 25 s on 16 vCPUs (AMD EPYC).", "Our DFT code, DD-RSH-CAM's screened stand-in single point with band energies (14 atoms, 5×5×5 k-mesh, bands at 1 k-point): 39 s on 16 vCPUs (AMD EPYC).", "Our DFT code, HSE06 single point with band energies (14 atoms, 5×5×5 k-mesh, bands at 1 k-point): 50 s on 16 vCPUs (AMD EPYC).", "Our DFT code, r²SCAN single point with band energies (14 atoms, 5×5×5 k-mesh, bands at 4 k-points): 6 s on 4 vCPUs (AMD EPYC).", "Our DFT code, r²SCAN DFPT Γ-point phonons, permittivity and Born charges with their ground state (14 atoms, 5×5×5 k-mesh, 7×7×7 k-mesh for the density and further k-points of its own for the field's response): 85 s on 4 vCPUs (AMD EPYC 9R45).", "pydefect, finite-size charge corrections, 15 runs: 2 to 3 s each on 4 vCPUs, summing to 36 s.", "Its runs, timed or not, include those on the perfect crystal, and the semilocal search for the defect's structures."]}}